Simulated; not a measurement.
{"formula": "LaAlSi", "space_group": "I4_1md", "property": "electric field gradients and quadrupole couplings", "method": {"name": "r²SCAN", "program": "dft", "known_error": "In our tests on 74 crystals, 83 quadrupole couplings of various elements lay typically 10% from the measured ones, and within 25% four times in five, though small ones can be far off."}, "notes": ["The gradients are for atoms at rest. Vzz is the tensor's principal value of largest size. A coupling is the size of eQVzz/h, for the isotope's tabulated quadrupole moment Q (Stone, IAEA, INDC(NDS)-0833, 2021)."], "caution": "Some of these results are doubtful; see the notes after them.", "structure": {"cell": {"a": 4.338, "c": 14.659}, "sites": [["La", "4a", 0, 0, 0], ["Al", "4a", 0, 0, 0.4167], ["Si", "4a", 0, 0, 0.5836]], "relaxed_in": "r²SCAN", "starting_structure": "a calculated one from the Materials Project"}, "values": {"sites": {"La": {"Vzz_1e21_V_per_m2": 1.28, "asymmetry": 0.85, "isotope": "139La", "quadrupole_coupling_size_MHz": 6.39, "highest_NQR_line_MHz": 1.26}, "Al": {"Vzz_1e21_V_per_m2": 0.39, "asymmetry": 0.94, "Vzz_axis": "at right angles to c", "isotope": "27Al", "quadrupole_coupling_size_MHz": 1.38, "highest_NQR_line_MHz": 0.368}, "Si": {"Vzz_1e21_V_per_m2": -1.36, "asymmetry": 0.74}}}, "ground_state": {"method": "r²SCAN", "program": "dft", "energy_above_hull_meV_per_atom": 0, "magnetic_order": "none"}, "notes_on_the_results": {"notes": ["By Löwdin's projections, Al's p orbital along the axis of Vzz holds 0.69 electrons, and the two across it 0.76 each on average. These counts move charge from anions to cations, so they compare only between sites with like neighbours, and to about 0.03 electron. In our tests an imbalance of under 0.2 electron followed the gradient poorly.", "At La and Si, a coarser mesh of k-points may change the gradient by up to a quarter, or by 0.04 × 10²¹ V/m² where it is small.", "Where the asymmetry is near 1, Vzz's sign and axis say little."]}, "run_times": {"this_property": ["r²SCAN single point with electric field gradients (6 atoms, 3,087 k-points): 9 s on 16 vCPUs (AMD EPYC).", "r²SCAN single point with electric field gradients (6 atoms, 1,728 k-points): 22 s on 4 vCPUs (AMD EPYC).", "r²SCAN single point (6 atoms, 800 k-points): 20 s on 4 vCPUs (AMD EPYC).", "Together these used 5.2 vCPU-minutes."]}}